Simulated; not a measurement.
{"formula": "Mg2TiO4", "space_group": "Imma", "property": "elastic stiffness", "method": {"name": "r²SCAN, from the stresses under strains of about 1% with the atoms relaxed, at 0 K", "program": "dft", "known_error": "In our tests of r²SCAN on semiconductors and insulators without moments, the bulk modulus was typically 6% from the measured one (167 crystals), and the shear modulus 4%, mostly too high (57)."}, "notes": ["The constants are the independent ones, in Voigt's notation, with x along a and y in the plane of a and b.", "The first three moduli are a polycrystal's, as Hill's means of Reuss's and Voigt's bounds, and they give the sound speeds and the Debye temperature. The hydrostatic bulk modulus is a single crystal's, in the limit of zero pressure. The minimum conductivity is Cahill's estimate of what vibrations alone would carry in the same solid fully disordered, at high temperature, and isn't the crystal's.", "An elastically stable crystal can still have unstable vibrations.", "The remaining notes are on the crystal's structure and ground state.", "In a wide-gap oxide of Ti, V, Nb, Ta, Mo or W, the gap in r²SCAN is typically 0 to 15% below the measured edge of absorption, by our tests."], "caution": "The crystal's structure or ground state is in some doubt; see the notes after the results.", "structure": {"cell": {"a": 5.932, "b": 5.97, "c": 8.461}, "sites": [["Mg", "4c", 0.25, 0.25, 0.25], ["Mg", "4e", 0, 0.25, 0.636], ["Ti", "4a", 0, 0, 0], ["O", "8h", 0, 0.0147, 0.2272], ["O", "8i", 0.2247, 0.25, 0.0021]], "relaxed_in": "r²SCAN", "starting_structure": "a calculated one from the Materials Project"}, "values": {"bulk_modulus_GPa": 160, "shear_modulus_GPa": 79.2, "young_modulus_GPa": 204, "poisson_ratio": 0.29, "elastically_stable": true, "elastic_constants_GPa": {"C11": 253, "C12": 69.7, "C13": 132, "C22": 334, "C23": 117, "C33": 224, "C44": 110, "C55": 103, "C66": 49.8}, "density_g_per_cm3": 3.56, "hydrostatic_bulk_modulus_GPa": 160, "bulk_modulus_bounds_GPa": [160, 161], "shear_modulus_bounds_GPa": [73.2, 85.3], "universal_anisotropy_index": 0.84, "bulk_over_shear_modulus": 2.02, "young_moduli_along_x_y_z_GPa": [176, 272, 134], "linear_compressibilities_along_x_y_z_per_TPa": [2.33, 1.74, 2.18], "longitudinal_sound_speed_km_per_s": 8.65, "transverse_sound_speed_km_per_s": 4.72, "mean_sound_speed_km_per_s": 5.26, "debye_temperature_K": 711, "minimum_lattice_thermal_conductivity_W_per_m_K": 2.1}, "measured": ["Measured on Mg2TiO4 (alloy, Fd-3m): bulk modulus 175 GPa (synchrotron XRD in diamond-anvil cell to 14.9 GPa).", "Measured on Mg2TiO4 (cubic inverse spinel, Fd-3m): bulk modulus 152 GPa (ultrasonic measurements).", "Measured on Mg2TiO4 (Fd-3m): density 3.53 g/cm³ (298 K).", "Measured on Mg2TiO4 (cubic, Fd-3m): density 3520 kg/m³, or 3.52 g/cm³.", "Measured on Mg2TiO4 (spinel, Fd-3m): density 3.53 g/cm³ (X-ray density).", "Measured on Mg2TiO4 (spinel, Fd-3m): longitudinal speed of sound 8.48 km/s (polycrystal).", "Measured on Mg2TiO4 (spinel, Fd-3m): transverse speed of sound 4.67 km/s (polycrystal)."], "ground_state": {"method": "r²SCAN", "program": "dft", "energy_above_hull_meV_per_atom": 26, "magnetic_order": "none"}, "notes_on_the_results": {"notes": ["The remaining notes are on the crystal's structure and ground state.", "Another structure of this formula, one from the Materials Project in space group P4_122, lies 21 meV per atom below the crystal."]}, "run_times": {"this_property": ["r²SCAN relaxation in a fixed cell for the elastic constants, 7 runs (14 atoms, 5×5×5 k-mesh): from 5 s (1 step) to 31 s (4 steps) on 4 vCPUs, summing to 2.1 min."]}}